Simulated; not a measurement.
{"formula": "MgCd3Te4", "space_group": "P-43m", "property": "second-order optical susceptibility", "method": {"name": "r²SCAN perturbation theory to third order, for the electrons at low frequency with the ions held, on the structure from r²SCAN+rVV10", "program": "The DFT code, with our own scripts for the figures over directions", "known_error": "In our tests on 17 crystals with gaps over 1.5 eV in r²SCAN, a main entry was typically 15% from the one measured with infrared light and at worst 3 times it, in NaNO₂, and small entries were far rougher."}, "notes": ["The response has local fields but no excitons, and keeps r²SCAN's own gap, which is about 1.7 eV on its k-mesh, though a mesh can miss the band edges.", "d is half of χ⁽²⁾, in Voigt's notation with x, y and z along a, b and c. Symmetry, and Kleinman's at low frequency, gives the entries that aren't listed, and all change sign in the inverted crystal.", "A powder's d is Kurtz and Perry's root mean square over orientations, which ignores phase matching. The largest d is a size, without its sign.", "A direction in square brackets is a lattice vector's.", "The values leave out spin–orbit coupling.", "The remaining notes are on the crystal's structure and ground state.", "The gap in r²SCAN+rVV10 is typically 20 to 30% too narrow, by our tests.", "With spin–orbit coupling a gap in r²SCAN+rVV10 is usually too narrow, so it needn't be nearer the real one than the gap without."], "structure": {"cell": {"a": 6.496}, "sites": [["Mg", "1a", 0, 0, 0], ["Cd", "3c", 0, 0.5, 0.5], ["Te", "4e", 0.2472, 0.2472, 0.2472]], "relaxed_in": "r²SCAN+rVV10", "starting_structure": "an ordered model of a disordered alloy, made by putting other elements into a structure from the Materials Project or the Crystallography Open Database and relaxing it with the learned potential PET-OMat"}, "values": {"powder_d_pm_per_V": 36.3, "largest_d_with_pump_and_harmonic_polarised_alike_pm_per_V": 49.5, "light_polarised_for_that_d": "along [111]", "d_pm_per_V": {"d14": 42.9}, "refractive_index": 2.587, "miller_ratio_pm_per_V": 0.197}, "ground_state": {"method": "r²SCAN+rVV10", "program": "dft", "energy_above_hull_meV_per_atom": 2, "magnetic_order": "none"}, "notes_on_the_results": {"notes": ["Miller's ratio is the powder's d over the cube of the mean linear susceptibility. The run bounds its own numerical error at 0.10 pm/V in an entry of d."]}, "run_times": {"this_property": ["r²SCAN DFPT Raman tensors and χ⁽²⁾ with their ground state (8 atoms, 4×4×4 k-mesh, 7×7×7 k-mesh for the density and further k-points of its own for the field's response): 7.0 min on 16 vCPUs (Intel Xeon)."]}}